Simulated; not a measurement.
{"formula": "WFe5Al2", "space_group": "I4/mmm", "property": "orbital make-up of the electronic states", "method": {"name": "r²SCAN, with Löwdin's projections of the states", "program": "our DFT code", "known_error": "In our tests on 61 crystals, our DFT code and VASP agreed within 0.05 eV on a centre and 1 point on a share nine times in ten, but another choice of orbitals often changes a share by 10 to 60% of itself, and typically moves a centre by 0.1 eV, or by 0.3 for an early metal's d and 0.7 for a metal's p."}, "notes": ["Our DFT code projects the states on free atoms' orbitals, made orthogonal by Löwdin's method, and our own script averages over energy, so counts and shares are approximate.", "A shell's centre is the mean energy of the middle 80% of its filled states, over all its element's atoms, and its marks are the means around their 10% and 90% points. Its count includes its share of the bonds, so a formally empty shell has one too.", "Energies are from the Fermi level, and states are counted down to −12 eV, or −17 for W 5d and Al 3p. A shell may have gaps between its marks, so its centre is a mean and needn't be a level. Weight in a distant band can pull a mark far out, and the centre too.", "Densities of states are of both spins, and are converged to about 5%, except beside narrow peaks and in dips. Those at the Fermi level are averaged over about 0.1 eV, so beside a steep edge they take in its tail.", "The rest of the states lies in shells that aren't named, such as most elements' outer s, or in no orbital, as between the atoms. Most metals' empty p shells aren't projected on, so their neighbours' counts and shares take in part of that weight.", "These states are calculated without spin–orbit coupling, which would split W 5d.", "The remaining notes are on the crystal's structure and ground state.", "r²SCAN puts the magnetic metals Cr, Fe and Co too low in energy beside many of their compounds, so one that has been made can seem unstable, most of all where that element is among its competing phases.", "r²SCAN can give a metal moments that are too large, or that the real one lacks, and can choose the wrong order."], "caution": "The crystal's structure or ground state is in some doubt; see the notes after the results.", "structure": {"cell": {"a": 4.206, "c": 11.44}, "sites": [["W", "2a", 0, 0, 0], ["Fe", "2b", 0, 0, 0.5], ["Fe", "8g", 0, 0.5, 0.1238], ["Al", "4e", 0, 0, 0.2513]], "relaxed_in": "r²SCAN", "starting_structure": "a calculated one from the Alexandria database"}, "values": {"filled_shells": {"W 5d": {"electrons_per_atom": 5.2, "centre_eV": -2.85, "lower_mark_eV": -5.0, "upper_mark_eV": -0.7}, "Fe 3d": {"electrons_per_atom": 6.8, "centre_eV": -2.52, "lower_mark_eV": -4.5, "upper_mark_eV": -0.6}, "Al 3p": {"electrons_per_atom": 2.6, "centre_eV": -3.84, "lower_mark_eV": -7.4, "upper_mark_eV": -1.0}}, "states_at_the_fermi_level_per_eV_per_atom": 0.64, "mean_states_per_eV_per_atom_in_ranges_from_the_fermi_level": {"−1.5 to 0 eV": 1.0, "−0.3 to 0 eV": 0.71, "0 to 0.3 eV": 0.58, "0 to 1.5 eV": 0.56}, "shares_at_the_fermi_level_percent": {"Fe 3d": 71, "W 5d": 10, "Al 3p": 7, "the rest": 13}, "states_at_the_fermi_level_per_eV_per_atom_of_its_element": {"W 5d": 0.49, "Fe 3d": 0.73, "Al 3p": 0.17}}, "ground_state": {"method": "r²SCAN", "program": "our DFT code", "energy_above_hull_meV_per_atom": 148, "magnetic_order": "antiferromagnetic", "kind_of_order_is_decided_in_this_method": false}, "notes_on_the_results": {"notes": ["Within 1.5 eV of the Fermi level the density of states, per eV and atom and averaged over about 0.1 eV, is highest (1.28) at −0.80 eV. Within 1.5 eV of the Fermi level it is lowest (0.44) at +0.95 eV.", "The remaining notes are on the crystal's structure and ground state.", "The magnetic order is undecided, since the lowest states are too close to rank with confidence.", "In its magnetic order, a distortion strains the crystal by up to 0.9% and shifts atoms by up to 0.03 Å, which is averaged out in the structure that is given."]}, "run_times": {"this_property": ["Our DFT code, r²SCAN single point with density of states (16 atoms, 405 k-points, 2,601-point k-mesh for the density of states, spin-polarised): 4.4 min on 16 vCPUs (AMD EPYC)."]}}